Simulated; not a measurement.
{"property": "formation energy and charge levels of a defect in a 2D semiconductor or insulator", "host": "monolayer h-BN (honeycomb)", "formula": "BN", "defect": "N on a site of B", "symbol": "N_B", "series": ["Atoms on a site of B, in monolayer h-BN, with what is put in changing", "Monolayers with N on the site of a cation, with the host changing"], "method": "Plane-wave PAW DFT in our DFT code, on a free-standing monolayer that repeats only in its plane, with no symmetry and no vibrations. r²SCAN+rVV10 made 63 rough relaxations in a cell of 50 sites at one k-point, from different sites, remade bonds, random moves and net spins, and from the lowest neutral shapes among 120 relaxations in the learned potential PET-MAD and in another. r²SCAN+rVV10 relaxed the lowest few at each charge in the main cell of 162 sites at Γ, and HSE06, which has no dispersion here, relaxed the lowest few of those, and each charge's shape at the next. r²SCAN+rVV10 also tried HSE06's lowest. rev-vdW-DF2 relaxed only r²SCAN+rVV10's lowest, or failing that HSE06's. Each of these three functionals has its own lattice, which is held. Forces were brought under 0.025 eV/Å. The charges from −2 to +2 were tried. The screened hybrid is a single point on HSE06's structure. It is r²SCAN with a share of exact exchange that follows the sheet's calculated screening, from 18% at short range to 100% at long range. Spin–orbit coupling is only in the values that name it, which are single points with any moment along the normal. Each listed charge's lowest state in the main cell was tested by our DFT code's search for lower electronic states. A charged cell is corrected to a lone defect by our own form of the dielectric-slab correction (after Komsa and others, Phys. Rev. X 4, 031044), with r²SCAN+rVV10's static polarisabilities and the far atoms' potentials.", "lab_check_and_known_error": "This kind missed its lab check for levels, sites and ionisation energies, and passed it for the type of doping. The levels were measured by tunnelling in Mo and W dichalcogenides on substrates, while these sheets are free, and are themselves uncertain by 0.1 to 0.35 eV. With spin–orbit shifts added, HSE06's one-electron levels missed 21 measured depths by 0.30 eV on average (14% of the gap, against a mark of 10%), mostly by being shallower, and ordered 87% of clearly different pairs rightly. Its charge transition levels missed 12 by 0.29 eV (15%), the screened hybrid's by 0.27 (14%), and both ordered only 55% rightly. HSE06 had the measured type of doping in 24 of 26 cases, and the site, shape or spin in 10 of 14, some of them measured on thicker crystals, and two hosts' ionisation energies missed by 3% on average. Before doubtful measurements were set aside those were 25 of 29, 10 of 15 and, for three hosts, 6%. No formation energy was checked against a measurement. In r²SCAN+rVV10, and mostly in Mo and W dichalcogenides, a cell about twice as large moved formation energies and levels by 0.02 eV on average (under 1% of the mean energy or gap), though a shallow carrier's can move by 0.2. In that functional VASP repeated 49 formation energies to 0.02 eV on average (0.7% of their mean size), and 99 levels to under 0.01 eV (0.3% of the gap). In 59 cases from across this kind, a search with three times the starts found an HSE06 state that was over 0.1 eV lower (4% of a typical gap) at 10 of 195 charges, by up to 0.85 eV, though at none in a Mo or W dichalcogenide.", "definitions": "A defect counts as named while its guests stay near their sites and no other atom leaves its own by most of a bond. Other defects of the same atoms, such as swaps, weren't searched in full. Charge transition levels are thermodynamic, between the lowest shapes and spins found at each charge, and include the weakly screened energy of charging a sheet in vacuum. Of the band gaps, only the screened hybrid's and G₀W₀'s have that energy too, so a level just beyond another method's edge (a negative depth) can be inside a free sheet's gap. The screened hybrid's depths can be a few tenths of an eV too large, as its gap is mostly wider than G₀W₀'s and lacks spin–orbit coupling. A substrate or a dielectric would narrow the gap, and make donors and acceptors shallower. A carrier spreads over the cell if its mean weight on the outer half of the atoms is over 60% of that on all. A charge that is only such a carrier isn't counted, and a method that doesn't hold a charge has no value for its levels. A defect that is positive at mid-gap acts as a donor, and one that is negative as an acceptor, while a neutral one may still be a deep trap. There two charges are given where a level lies within 0.1 eV, and a neutral defect's spread carrier counts as given up. The screening length is 2π times the in-plane polarisability. One-electron levels are Kohn–Sham eigenvalues above that method's valence band, aligned by the far atoms with no charge correction. They're among the ten bands on either side of the last filled one, less those that spread over the cell. Without spin or spin–orbit coupling each holds two electrons. HSE06's solid reservoirs have r²SCAN+rVV10's cells, which are scaled to its own minimum unless they hold layers, chains or molecules. In a limit that is rich in one of the host's elements, the monolayer sets the other's, and no further compound is considered. A method in which the monolayer is unstable against its elements has no such limits. Heights count from the bent sheet, and nearest atoms are in Å from the defect's middle, with z along the normal. Moments are Hirshfeld's. A small v is a vacancy.", "notes": ["The bottom of this sheet's conduction band is a weakly bound state near the vacuum level, so depths from it are less sure.", "N_B(-1) bends or strains the whole cell, so its energy depends on the cell's size.", "In HSE06 the level to the charge +2 lies well inside the valence band, and isn't listed.", "In HSE06 the level to the charge -2 lies well inside the conduction band, and isn't listed."], "host_values": {"lattice_constants_Å": {"HSE06": [2.495], "r²SCAN+rVV10": [2.499], "rev-vdW-DF2": [2.509]}, "bonds_in_HSE06_Å": {"B–N": [1.44]}, "band_gap_eV": {"HSE06": 5.67, "screened hybrid": 7.72, "r²SCAN+rVV10": 5.21, "rev-vdW-DF2": 4.36, "r²SCAN+rVV10 with spin–orbit coupling": 5.21, "G₀W₀ from r²SCAN, on HSE06's structure": 7.34}, "valence_band_from_the_vacuum_eV": {"HSE06": -6.57, "screened hybrid": -7.85, "r²SCAN+rVV10": -6.04, "rev-vdW-DF2": -5.97, "r²SCAN+rVV10 with spin–orbit coupling": -6.04}, "static_screening_length_in_r²SCAN+rVV10_Å": 8.6, "formation_energy_eV_per_formula_unit": {"HSE06": -2.67, "r²SCAN+rVV10": -2.69, "rev-vdW-DF2": -2.55}}, "formation_energy_when_neutral_eV": {"from N₂ gas and α-B": {"HSE06": 6.79, "r²SCAN+rVV10": 6.72, "rev-vdW-DF2": 6.39}, "B-rich": {"HSE06": 9.46, "r²SCAN+rVV10": 9.41, "rev-vdW-DF2": 8.94}, "N-rich": {"HSE06": 4.12, "r²SCAN+rVV10": 4.04, "rev-vdW-DF2": 3.84}}, "charge_with_the_Fermi_level_at_mid_gap": {"HSE06": "0", "screened hybrid": "0", "r²SCAN+rVV10": "0", "rev-vdW-DF2": "0"}, "charges_stable_within_the_gap": {"HSE06": [1, 0], "screened hybrid": [1, 0, -1]}, "charge_transition_levels": [{"transition": "(+1/0)", "from_the_vacuum_eV": {"HSE06": -5.28, "screened hybrid": -5.34, "r²SCAN+rVV10": -5.27, "rev-vdW-DF2": -5.47, "r²SCAN+rVV10 with spin–orbit coupling": -5.27}, "above_the_valence_band_eV": {"HSE06": 1.29, "screened hybrid": 2.51, "r²SCAN+rVV10": 0.77, "rev-vdW-DF2": 0.51, "r²SCAN+rVV10 with spin–orbit coupling": 0.77}, "below_the_conduction_band_eV": {"HSE06": 4.38, "screened hybrid": 5.21, "r²SCAN+rVV10": 4.43, "rev-vdW-DF2": 3.86, "r²SCAN+rVV10 with spin–orbit coupling": 4.43}}, {"transition": "(0/-1)", "from_the_vacuum_eV": {"HSE06": -0.78, "screened hybrid": -0.92, "r²SCAN+rVV10": -1.03, "rev-vdW-DF2": -1.23, "r²SCAN+rVV10 with spin–orbit coupling": -1.03}, "above_the_valence_band_eV": {"HSE06": 5.79, "screened hybrid": 6.93, "r²SCAN+rVV10": 5.01, "rev-vdW-DF2": 4.75, "r²SCAN+rVV10 with spin–orbit coupling": 5.01}, "below_the_conduction_band_eV": {"HSE06": -0.12, "screened hybrid": 0.79, "r²SCAN+rVV10": 0.2, "rev-vdW-DF2": -0.38, "r²SCAN+rVV10 with spin–orbit coupling": 0.2}}], "agreement_of_the_methods": "HSE06, r²SCAN+rVV10 and rev-vdW-DF2 agree on the sign of the formation energy from the elements, and span 0.40 eV, or 6% of the largest. HSE06, screened hybrid, r²SCAN+rVV10 and rev-vdW-DF2 agree on its charge at mid-gap. From the vacuum, the 4 functionals' (+1/0) levels span 0.20 eV, or 4% of HSE06's gap. From the vacuum, the 4 functionals' (0/-1) levels span 0.45 eV, or 8% of HSE06's gap.", "states": [{"charge": 1, "method": "HSE06", "net_spin_μB": 1, "structure": "One N lies on a site of B, with 3 N at 1.38 Å.", "largest_moments_μB": ["N 0.41", "N 0.12", "N 0.12", "N 0.12"], "Bader_charges_e": ["N +0.06"], "one_electron_levels_in_the_gap_eV": {"HSE06": ["0.36: up, filled, 88% on N, 12% on B", "5.54 (×4): up, empty, 66% on B, 34% on N", "2.59: down, empty, 81% on N, 19% on B", "5.57 (×4): down, empty, 66% on B, 34% on N"], "r²SCAN+rVV10 with spin–orbit coupling": ["0.42: filled", "1.73: empty", "4.79 (×4): empty", "4.84 (×2): empty", "5.05: empty", "5.10: empty", "5.15 (×2): empty", "5.19 (×4): empty"]}, "charge_correction_eV": 0.88, "nearest_atoms": ["N 0.00 0.00 0.00", "N 0.00 1.38 0.01", "N 1.19 -0.69 0.01", "N -1.19 -0.69 0.01", "B -1.26 2.14 0.01", "B 1.22 -2.17 0.01", "B 2.49 0.02 0.01", "B 1.26 2.14 0.01", "B -2.49 0.02 0.01", "B -1.22 -2.17 0.00", "N 2.50 1.44 0.01", "N -2.50 1.44 0.01", "N 0.00 -2.88 0.00"]}, {"charge": 0, "method": "HSE06", "net_spin_μB": 0, "structure": "One N lies 0.46 Å along the normal from a site of B, with 3 N at 1.46 Å.", "Bader_charges_e": ["N +0.01"], "one_electron_levels_in_the_gap_eV": {"HSE06": ["1.39: filled, 88% on N, 12% on B"], "r²SCAN+rVV10 with spin–orbit coupling": ["1.34 (×2): filled"]}, "nearest_atoms": ["N 0.00 0.00 0.56", "N 0.00 1.38 0.11", "N 1.20 -0.69 0.11", "N -1.20 -0.69 0.11", "B -1.24 2.13 0.10", "B 1.22 -2.14 0.10", "B 2.46 0.01 0.09", "B 1.24 2.13 0.09", "B -2.46 0.01 0.10", "B -1.22 -2.14 0.10", "N 2.49 1.44 0.15", "N -2.49 1.44 0.15", "N 0.00 -2.88 0.15"]}, {"charge": -1, "method": "HSE06", "net_spin_μB": 1, "structure": "One N lies 0.76 Å along the normal and 0.12 Å sideways from a site of B, with 2 N at 1.41 Å. From it, that site's other neighbours are 1 N at 2.30 Å. The sheet bends by 0.6 Å across the cell.", "largest_moments_μB": ["N 0.58", "N 0.12", "N 0.05", "N 0.05"], "Bader_charges_e": ["N -0.06"], "one_electron_levels_in_the_gap_eV": {"HSE06": ["0.01: up, filled, 84% on N, 16% on B", "0.44: up, filled, 85% on N, 15% on B", "1.22: up, filled, 81% on N, 19% on B", "1.97: up, filled, 85% on N, 14% on B", "2.98: up, filled, 82% on N, 18% on B", "0.03: down, filled, 84% on N, 16% on B", "0.29: down, filled, 88% on N, 12% on B", "0.45: down, filled, 85% on N, 15% on B", "1.35: down, filled, 81% on N, 19% on B", "2.62: down, filled, 84% on N, 15% on B"], "r²SCAN+rVV10 with spin–orbit coupling": ["0.04 (×2): filled", "0.15: filled", "0.36: filled", "0.45 (×2): filled", "1.25: filled", "1.39: filled", "1.98: filled", "2.52: filled", "3.07: filled", "4.90: empty"]}, "charge_correction_eV": 0.93, "nearest_atoms": ["N 0.05 0.03 0.76", "N 0.02 1.37 0.33", "N 1.20 -0.67 0.33", "N -1.38 -0.80 -0.84", "B -1.27 2.04 0.07", "B 1.13 -2.11 0.07", "B 2.45 0.00 0.27", "B 1.23 2.12 0.27", "B -2.52 -0.10 -0.48", "B -1.34 -2.13 -0.48", "N -2.51 1.36 -0.16", "N -0.08 -2.85 -0.16", "N 2.48 1.43 0.34"]}], "run_times": ["r²SCAN+rVV10 single point in our DFT code (50 atoms): 9 s on 4 vCPUs (AMD EPYC).", "r²SCAN+rVV10 rough relaxations of the search, up to eight in turn, in our DFT code, 16 runs (50 atoms): 17 to 1,406 s each on 4 vCPUs (AMD EPYC, Intel Xeon).", "relaxations with a learned potential, and not DFT (50 atoms): 17 s on one shared H100.", "relaxations with the learned potential PET-MAD, and not DFT (50 atoms): 56 s on 16 vCPUs (Intel Xeon).", "r²SCAN+rVV10 single point in our DFT code, 6 runs (162 atoms): 24 to 54 s each on 16 vCPUs (AMD EPYC).", "r²SCAN+rVV10 relaxation in our DFT code, 6 runs (162 atoms): 46 to 814 s each on 16 vCPUs (AMD EPYC).", "HSE06 single point in our DFT code (162 atoms): 16 s on one H200.", "HSE06 relaxation in our DFT code, 7 runs (162 atoms): 167 to 1,735 s each on 16 vCPUs (AMD EPYC).", "HSE06 relaxation in our DFT code, 2 runs (162 atoms): 58 to 65 s each on one H100.", "HSE06 relaxation in our DFT code (162 atoms): 22 s on one H200.", "HSE06 search for a lower electronic state in our DFT code (162 atoms): 757 s on 16 vCPUs (AMD EPYC).", "r²SCAN+rVV10 search for a lower electronic state in our DFT code, 4 runs (162 atoms): 73 to 110 s each on 16 vCPUs (AMD EPYC).", "screened hybrid single point in our DFT code (162 atoms): 33 s on one H200.", "screened hybrid single point with a search for a lower electronic state in our DFT code, 5 runs (162 atoms): 38 to 110 s each on one H200.", "rev-vdW-DF2 single point in our DFT code (162 atoms): 27 s on 16 vCPUs (AMD EPYC).", "rev-vdW-DF2 relaxation with a search for a lower electronic state in our DFT code, 5 runs (162 atoms): 54 to 1,151 s each on 16 vCPUs (AMD EPYC).", "r²SCAN+rVV10 spin–orbit single point in our DFT code (162 atoms): 14 s on one H200.", "r²SCAN+rVV10 spin–orbit single point with a search for a lower electronic state in our DFT code, 4 runs (162 atoms): 11 to 23 s each on one H200.", "HSE06 search for a lower electronic state in our DFT code, 4 runs (162 atoms): 25 to 72 s each on one H200."]}